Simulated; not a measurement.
{"formula": "ScZrCu", "space_group": "I4mm", "property": "relaxed structure and formation energy", "method": {"name": "r²SCAN", "program": "dft", "known_error": "On alloys and other crystals with few anions or none in our tests, it missed measured formation enthalpies by 0.05 eV per atom and volumes by 1.5% on average. Its competing phases and elements may have used any of our builds. Put on one zero, their energies agreed within 0.13 meV per atom in nine of ten, but about one magnetic run in fifty ended in another state."}, "notes": ["A learned potential took the relaxation's first steps, and DFT finished it. No distortion of lower symmetry was looked for, except any that an order of spins or orbitals brings, so the crystal may be unstable against one.", "The hull is built from a list of measured and predicted phases of these elements, in the same method. Most of those were relaxed by a learned potential and then loosely by DFT, which in a few left the potential's cell as it was.", "In our tests the cohesive energies of 22 transition metals missed by 0.4 eV per atom on average, and a compound carries its elements' errors in proportion.", "The states at the Fermi level are averaged over about 0.1 eV.", "The formation energy is relative to hcp Sc (ferromagnetic in r²SCAN, unlike the real metal; the moments lower that metal by about 40 meV per Sc atom), ω-Zr (lower in r²SCAN than its usual form) and fcc Cu.", "Our list of phases has no other structure of this formula, so none was compared."], "caution": "Some of these results are doubtful; see the notes after them.", "structure": {"cell": {"a": 3.182, "c": 11.454}, "sites": [["Sc", "2a", 0, 0, 0], ["Zr", "2a", 0, 0, 0.2997], ["Cu", "2a", 0, 0, 0.647]], "relaxed_in": "r²SCAN", "before_relaxation": {"source": "a calculated one from the Open Quantum Materials Database", "space_group": "I4mm", "cell": {"a": 3.188, "c": 11.351}, "sites": [["Sc", "2a", 0, 0, 0], ["Zr", "2a", 0, 0, 0.3046], ["Cu", "2a", 0, 0, 0.6513]]}}, "values": {"formation_energy_eV_per_atom": -0.096, "energy_above_hull_meV_per_atom": 84, "cohesive_energy_eV_per_atom": 4.63, "band_gap_eV": 0.0, "states_at_fermi_level_per_eV_per_atom": 1.05, "unenhanced_sommerfeld_coefficient_mJ_per_K2_per_mol_of_atoms": 2.48, "density_g_per_cm3": 5.72, "volume_Å3_per_atom": 19.32, "magnetic_order": "ferromagnetic", "kind_of_order_is_decided_in_this_method": true, "net_moment_μB_per_formula_unit": 0.6, "dimensions_of_bonding": 3, "is_polar": true, "nearest_neighbours_Å": {"Sc–Cu": 2.81, "Zr–Cu": 2.85}, "neighbours": {"Sc": "4 Cu at 2.81 Å, 4 Sc at 3.18 Å and 5 Zr (4 at 3.21 and 1 at 3.43 Å)", "Zr": "4 Cu at 2.85 Å, 4 Zr at 3.18 Å and 5 Sc (4 at 3.21 and 1 at 3.43 Å)", "Cu": "4 Sc at 2.81 Å, 4 Zr at 2.85 Å and 4 Cu at 3.18 Å [distorted cuboctahedron]"}, "lowest_mixture_of_other_formulas": [{"formula": "ScCu", "space_group": "Pm-3m", "share_of_atoms": 0.6, "formation_energy_eV_per_atom": -0.27, "structure_is_from": "the Materials Project"}, {"formula": "ScZr8", "space_group": "P6/mmm", "share_of_atoms": 0.3, "formation_energy_eV_per_atom": -0.02, "structure_is_by_analogy": true}, {"formula": "Zr2Cu", "space_group": "I4/mmm", "share_of_atoms": 0.1, "formation_energy_eV_per_atom": -0.128, "structure_is_from": "the Materials Project"}], "energy_above_that_mixture_meV_per_atom": 84}, "notes_on_the_results": {"notes": ["DFT often gives a metal weak moments that the real one lacks, so this one's may not be real."]}, "run_times": {"relaxation_and_ground_state": ["The learned potential PET-MAD, first guess at the structure, which DFT may not use (3 atoms): 15 s on 4 vCPUs (AMD EPYC).", "r²SCAN single point, 8 runs: from 8 s (3 atoms, 512 k-points, light settings) to 2.2 min (12 atoms, 128 k-points, spin-polarised, light settings) on 4 vCPUs (Intel Xeon), summing to 5.2 min.", "r²SCAN relaxation, 2 runs (3 atoms, 800 k-points, 4 steps): 18 s and 34 s (spin-polarised) on 4 vCPUs (Intel Xeon).", "r²SCAN relaxation, 2 runs (3 atoms, 3,888 k-points, 4 steps): 17 s (spin-polarised) and 30 s on 16 vCPUs.", "r²SCAN single point with band energies (3 atoms, 3,888 k-points, bands at 346 k-points, spin-polarised): 24 s on 16 vCPUs (Intel Xeon).", "Together these used 44 vCPU-minutes."]}}